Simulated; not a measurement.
{"material": "amorphous Ti₀.₆Sc₀.₄O₁.₈ on 4H-SiC", "family": "amorphous insulators on GaN and silicon carbide", "design": {"channel": "4H-SiC", "host": "Ti", "guest": "Sc", "share": 0.4, "nitrogen": 0}, "what": "one periodic stack of amorphous Ti₀.₆Sc₀.₄O₁.₈ and 4H-SiC(0001), with two interfaces", "formula": "Sc14Ti21C120H24O75Si120", "method": "Quenched from the melt with the learned potential PET-MAD, and partly relaxed in r²SCAN with the channel's inner planes held. The barriers use this stack's line-up, HSE06 edges for the channel, and dielectric-dependent PBE0 edges for the vibrating glass. The channel is two mirrored halves, whose backs are capped with hydrogen and face each other across a gap.", "check_against_measurements": {"summary": "Barriers for holes were compared with 18 photoemission values from three groups, mostly of simple oxides on GaN. A change of insulator within one group's values was 0.63 eV off, against 1.03 eV for predicting no change, but among the metal oxides alone it was hardly better than predicting no change. Barriers for electrons failed the same check (1.6 eV off, no better than no change), and oxynitrides, the interface's own dipole and the other properties are unchecked.", "properties": {"barrier for holes": {"bar": "missed, with an error in a change of 0.63 eV, where 0.5 was allowed and predicting no change gives 1.03", "least_change_taken_as_resolved": "0.65 eV"}}, "failed": {"barrier for electrons": "an error in a change of 1.63 eV, against a bar of 0.50 and 1.60 for predicting no change"}}, "known_limit": "Against 12 measured cases on GaN and SiC, ten of this method's conduction edges were within about 0.8 eV, as often high as low. MgO's was about 3 eV too low, and that of an oxide of Al and Ti 1.5 eV too high. So a change in the barrier for electrons between insulators was no better than predicting none.", "caveats": ["By our own rule, a cell is partly crystallised if its cations' strongest Bragg peak is over half a perfect crystal's. Glassy ones have 0.15 to 0.4 of it, and some lie between.", "The hybrid's gaps of these glasses can miss those of real films by about 2 eV either way. Silica's is 9.9 eV against a measured 8.9 (Afanas'ev and Stesmans, 2000), and MgO's barriers on GaN are 2.3 eV for holes and 0.1 for electrons, against a measured 1.2 and 2.8 (Supardan and colleagues, 2019)."], "quench_ps": 13.8, "partly_crystallised": false, "strongest_bragg_peak_of_the_cations": 0.395, "barriers_ev": {"electrons": -0.339, "holes": 2.15}, "r2scan_gap_at_one_k_point_ev": 1.571, "largest_force_left_ev_angstrom": 0.106, "structure_from_learned_potential": {"lattice_angstrom": [[9.228, 5.328, 0.0], [-9.228, 5.328, 0.0], [0.0, 0.0, 43.501]], "sites_fractional": [["Si", 0.0038, 0.5007, 0.6301], ["Si", 0.1692, 0.8366, 0.6292], ["Si", 0.0056, 0.0036, 0.6305], ["Si", 0.1686, 0.3355, 0.6316], ["Si", 0.3358, 0.6662, 0.6287], ["Si", 0.3388, 0.1742, 0.6305], ["Si", 0.503, 0.5015, 0.6281], ["Si", 0.6703, 0.838, 0.6294], ["Si", 0.4969, 0.9993, 0.6312], ["Si", 0.6681, 0.3372, 0.63], ["Si", 0.8433, 0.6729, 0.6313], ["Si", 0.834, 0.1686, 0.6304], ["C", 0.169, 0.6679, 0.6154], ["C", 0.3356, 0.0047, 0.6159], ["C", 0.1707, 0.1712, 0.616], ["C", 0.3345, 0.4994, 0.6149], ["C", 0.5016, 0.8355, 0.6154], ["C", 0.5037, 0.3362, 0.6146], ["C", 0.6725, 0.6705, 0.6163], ["C", 0.8371, 0.0034, 0.6159], ["C", 0.6656, 0.1674, 0.6165], ["C", 0.837, 0.5026, 0.6163], ["C", 0.0034, 0.8371, 0.615], ["C", 0.0019, 0.3337, 0.6159], ["Si", 0.1667, 0.6666, 0.5721], ["Si", 0.3338, 0.0011, 0.5724], ["Si", 0.1673, 0.1676, 0.5725], ["Si", 0.3329, 0.4992, 0.5719], ["Si", 0.5002, 0.834, 0.5721], ["Si", 0.5004, 0.3334, 0.5717], ["Si", 0.6682, 0.6676, 0.5724], ["Si", 0.8342, 0.0008, 0.5724], ["Si", 0.6661, 0.1666, 0.5726], ["Si", 0.834, 0.5006, 0.5725], ["Si", 0.0003, 0.8339, 0.5721], ["Si", 0.0004, 0.3331, 0.5724], ["C", 0.1667, 0.5, 0.5577], ["C", 0.3333, 0.8333, 0.5577], ["C", 0.1667, 1.0, 0.5577], ["C", 0.3333, 0.3333, 0.5577], ["C", 0.5, 0.6667, 0.5577], ["C", 0.5, 0.1667, 0.5577], ["C", 0.6667, 0.5, 0.5577], ["C", 0.8333, 0.8333, 0.5577], ["C", 0.6667, 1.0, 0.5577], ["C", 0.8333, 0.3333, 0.5577], ["C", 0.0, 0.6667, 0.5577], ["C", 0.0, 0.1667, 0.5577], ["Si", 0.1667, 0.5, 0.5142], ["Si", 0.3333, 0.8333, 0.5142], ["Si", 0.1667, 1.0, 0.5142], ["Si", 0.3333, 0.3333, 0.5142], ["Si", 0.5, 0.6667, 0.5142], ["Si", 0.5, 0.1667, 0.5142], ["Si", 0.6667, 0.5, 0.5142], ["Si", 0.8333, 0.8333, 0.5142], ["Si", 0.6667, 1.0, 0.5142], ["Si", 0.8333, 0.3333, 0.5142], ["Si", 0.0, 0.6667, 0.5142], ["Si", 0.0, 0.1667, 0.5142], ["C", 0.1667, 0.6667, 0.4997], ["C", 0.3333, 0.0, 0.4997], ["C", 0.1667, 0.1667, 0.4997], ["C", 0.3333, 0.5, 0.4997], ["C", 0.5, 0.8333, 0.4997], ["C", 0.5, 0.3333, 0.4997], ["C", 0.6667, 0.6667, 0.4997], ["C", 0.8333, 0.0, 0.4997], ["C", 0.6667, 0.1667, 0.4997], ["C", 0.8333, 0.5, 0.4997], ["C", 0.0, 0.8333, 0.4997], ["C", 0.0, 0.3333, 0.4997], ["Si", 0.1667, 0.6667, 0.4563], ["Si", 0.3333, 0.0, 0.4563], ["Si", 0.1667, 0.1667, 0.4563], ["Si", 0.3333, 0.5, 0.4563], ["Si", 0.5, 0.8333, 0.4563], ["Si", 0.5, 0.3333, 0.4563], ["Si", 0.6667, 0.6667, 0.4563], ["Si", 0.8333, 0.0, 0.4563], ["Si", 0.6667, 0.1667, 0.4563], ["Si", 0.8333, 0.5, 0.4563], ["Si", 0.0, 0.8333, 0.4563], ["Si", 0.0, 0.3333, 0.4563], ["C", 1.0, 0.5, 0.442], ["C", 0.1667, 0.8333, 0.442], ["C", 0.0, 0.0, 0.442], ["C", 0.1667, 0.3333, 0.442], ["C", 0.3333, 0.6667, 0.442], ["C", 0.3333, 0.1667, 0.442], ["C", 0.5, 0.5, 0.442], ["C", 0.6667, 0.8333, 0.442], ["C", 0.5, 1.0, 0.442], ["C", 0.6667, 0.3333, 0.442], ["C", 0.8333, 0.6667, 0.442], ["C", 0.8333, 0.1667, 0.442], ["Si", 1.0, 0.5, 0.3984], ["Si", 0.1667, 0.8333, 0.3984], ["Si", 0.0, 0.0, 0.3984], ["Si", 0.1667, 0.3333, 0.3984], ["Si", 0.3333, 0.6667, 0.3984], ["Si", 0.3333, 0.1667, 0.3984], ["Si", 0.5, 0.5, 0.3984], ["Si", 0.6667, 0.8333, 0.3984], ["Si", 0.5, 1.0, 0.3984], ["Si", 0.6667, 0.3333, 0.3984], ["Si", 0.8333, 0.6667, 0.3984], ["Si", 0.8333, 0.1667, 0.3984], ["C", 0.1667, 0.6667, 0.384], ["C", 0.3333, 0.0, 0.384], ["C", 0.1667, 0.1667, 0.384], ["C", 0.3333, 0.5, 0.384], ["C", 0.5, 0.8333, 0.384], ["C", 0.5, 0.3333, 0.384], ["C", 0.6667, 0.6667, 0.384], ["C", 0.8333, 0.0, 0.384], ["C", 0.6667, 0.1667, 0.384], ["C", 0.8333, 0.5, 0.384], ["C", 0.0, 0.8333, 0.384], ["C", 0.0, 0.3333, 0.384], ["H", 0.1667, 0.6667, 0.3594], ["H", 0.3333, 0.0, 0.3594], ["H", 0.1667, 0.1667, 0.3594], ["H", 0.3333, 0.5, 0.3594], ["H", 0.5, 0.8333, 0.3594], ["H", 0.5, 0.3333, 0.3594], ["H", 0.6667, 0.6667, 0.3594], ["H", 0.8333, 0.0, 0.3594], ["H", 0.6667, 0.1667, 0.3594], ["H", 0.8333, 0.5, 0.3594], ["H", 0.0, 0.8333, 0.3594], ["H", 0.0, 0.3333, 0.3594], ["Si", 0.0029, 0.504, 0.9998], ["Si", 0.1658, 0.8333, 0.9996], ["Si", 0.9939, 0.9995, 0.0012], ["Si", 0.162, 0.3309, 0.9989], ["Si", 0.335, 0.6729, 0.9992], ["Si", 0.3266, 0.1663, 0.9983], ["Si", 0.5001, 0.5005, 0.998], ["Si", 0.6628, 0.8367, 0.0004], ["Si", 0.4998, 0.0029, 0.0004], ["Si", 0.6656, 0.3342, 0.0002], ["Si", 0.8315, 0.6725, 0.9988], ["Si", 0.8332, 0.1727, 0.9992], ["C", 0.1675, 0.6687, 0.0148], ["C", 0.3319, 0.0018, 0.0135], ["C", 0.1622, 0.1665, 0.0146], ["C", 0.3322, 0.5008, 0.012], ["C", 0.499, 0.8362, 0.015], ["C", 0.4971, 0.3335, 0.0133], ["C", 0.6638, 0.6685, 0.0137], ["C", 0.8293, 0.0028, 0.0145], ["C", 0.6661, 0.1688, 0.0146], ["C", 0.8336, 0.5044, 0.0129], ["C", 0.9991, 0.8345, 0.0142], ["C", 0.9998, 0.3364, 0.0145], ["Si", 0.167, 0.6669, 0.0578], ["Si", 0.333, 0.0004, 0.0573], ["Si", 0.166, 0.1668, 0.0577], ["Si", 0.3331, 0.5, 0.0568], ["Si", 0.4998, 0.8338, 0.0581], ["Si", 0.4992, 0.3333, 0.0572], ["Si", 0.666, 0.6667, 0.0575], ["Si", 0.8325, 0.0008, 0.0579], ["Si", 0.6667, 0.1669, 0.0578], ["Si", 0.8336, 0.5011, 0.0572], ["Si", 0.9999, 0.8333, 0.0577], ["Si", 0.0001, 0.3338, 0.0577], ["C", 0.1667, 0.5, 0.0722], ["C", 0.3333, 0.8333, 0.0722], ["C", 0.1667, 1.0, 0.0722], ["C", 0.3333, 0.3333, 0.0722], ["C", 0.5, 0.6667, 0.0722], ["C", 0.5, 0.1667, 0.0722], ["C", 0.6667, 0.5, 0.0722], ["C", 0.8333, 0.8333, 0.0722], ["C", 0.6667, 1.0, 0.0722], ["C", 0.8333, 0.3333, 0.0722], ["C", 0.0, 0.6667, 0.0722], ["C", 0.0, 0.1667, 0.0722], ["Si", 0.1667, 0.5, 0.1158], ["Si", 0.3333, 0.8333, 0.1158], ["Si", 0.1667, 1.0, 0.1158], ["Si", 0.3333, 0.3333, 0.1158], ["Si", 0.5, 0.6667, 0.1158], ["Si", 0.5, 0.1667, 0.1158], ["Si", 0.6667, 0.5, 0.1158], ["Si", 0.8333, 0.8333, 0.1158], ["Si", 0.6667, 1.0, 0.1158], ["Si", 0.8333, 0.3333, 0.1158], ["Si", 0.0, 0.6667, 0.1158], ["Si", 0.0, 0.1667, 0.1158], ["C", 0.1667, 0.6667, 0.1303], ["C", 0.3333, 0.0, 0.1303], ["C", 0.1667, 0.1667, 0.1303], ["C", 0.3333, 0.5, 0.1303], ["C", 0.5, 0.8333, 0.1303], ["C", 0.5, 0.3333, 0.1303], ["C", 0.6667, 0.6667, 0.1303], ["C", 0.8333, 0.0, 0.1303], ["C", 0.6667, 0.1667, 0.1303], ["C", 0.8333, 0.5, 0.1303], ["C", 0.0, 0.8333, 0.1303], ["C", 0.0, 0.3333, 0.1303], ["Si", 0.1667, 0.6667, 0.1737], ["Si", 0.3333, 0.0, 0.1737], ["Si", 0.1667, 0.1667, 0.1737], ["Si", 0.3333, 0.5, 0.1737], ["Si", 0.5, 0.8333, 0.1737], ["Si", 0.5, 0.3333, 0.1737], ["Si", 0.6667, 0.6667, 0.1737], ["Si", 0.8333, 0.0, 0.1737], ["Si", 0.6667, 0.1667, 0.1737], ["Si", 0.8333, 0.5, 0.1737], ["Si", 0.0, 0.8333, 0.1737], ["Si", 0.0, 0.3333, 0.1737], ["C", 1.0, 0.5, 0.188], ["C", 0.1667, 0.8333, 0.188], ["C", 0.0, 0.0, 0.188], ["C", 0.1667, 0.3333, 0.188], ["C", 0.3333, 0.6667, 0.188], ["C", 0.3333, 0.1667, 0.188], ["C", 0.5, 0.5, 0.188], ["C", 0.6667, 0.8333, 0.188], ["C", 0.5, 1.0, 0.188], ["C", 0.6667, 0.3333, 0.188], ["C", 0.8333, 0.6667, 0.188], ["C", 0.8333, 0.1667, 0.188], ["Si", 1.0, 0.5, 0.2315], ["Si", 0.1667, 0.8333, 0.2315], ["Si", 0.0, 0.0, 0.2315], ["Si", 0.1667, 0.3333, 0.2315], ["Si", 0.3333, 0.6667, 0.2315], ["Si", 0.3333, 0.1667, 0.2315], ["Si", 0.5, 0.5, 0.2315], ["Si", 0.6667, 0.8333, 0.2315], ["Si", 0.5, 1.0, 0.2315], ["Si", 0.6667, 0.3333, 0.2315], ["Si", 0.8333, 0.6667, 0.2315], ["Si", 0.8333, 0.1667, 0.2315], ["C", 0.1667, 0.6667, 0.246], ["C", 0.3333, 0.0, 0.246], ["C", 0.1667, 0.1667, 0.246], ["C", 0.3333, 0.5, 0.246], ["C", 0.5, 0.8333, 0.246], ["C", 0.5, 0.3333, 0.246], ["C", 0.6667, 0.6667, 0.246], ["C", 0.8333, 0.0, 0.246], ["C", 0.6667, 0.1667, 0.246], ["C", 0.8333, 0.5, 0.246], ["C", 0.0, 0.8333, 0.246], ["C", 0.0, 0.3333, 0.246], ["H", 0.1667, 0.6667, 0.2706], ["H", 0.3333, 0.0, 0.2706], ["H", 0.1667, 0.1667, 0.2706], ["H", 0.3333, 0.5, 0.2706], ["H", 0.5, 0.8333, 0.2706], ["H", 0.5, 0.3333, 0.2706], ["H", 0.6667, 0.6667, 0.2706], ["H", 0.8333, 0.0, 0.2706], ["H", 0.6667, 0.1667, 0.2706], ["H", 0.8333, 0.5, 0.2706], ["H", 0.0, 0.8333, 0.2706], ["H", 0.0, 0.3333, 0.2706], ["O", 0.8231, 0.0067, 0.7224], ["Ti", 0.9183, 0.9867, 0.7569], ["Ti", 0.567, 0.4996, 0.9203], ["Ti", 0.2592, 0.0935, 0.8617], ["Sc", 0.9243, 0.0023, 0.827], ["Sc", 0.2994, 0.6041, 0.8828], ["O", 0.9721, 0.9876, 0.9635], ["Sc", 0.7765, 0.5987, 0.7452], ["O", 0.1598, 0.8152, 0.9622], ["O", 0.9285, 0.5744, 0.7214], ["O", 0.6185, 0.0744, 0.7854], ["Ti", 0.1808, 0.5259, 0.6976], ["Ti", 0.1646, 0.6813, 0.9355], ["O", 0.455, 0.5531, 0.8968], ["O", 0.4258, 0.0078, 0.7391], ["O", 0.8212, 0.1676, 0.668], ["O", 0.1438, 0.4996, 0.9135], ["O", 0.0194, 0.4316, 0.8001], ["O", 0.3709, 0.2871, 0.7234], ["O", 0.1424, 0.3106, 0.961], ["Ti", 0.014, 0.7605, 0.7005], ["O", 0.512, 0.5019, 0.9599], ["O", 0.8445, 0.1189, 0.8462], ["O", 0.0304, 0.4058, 0.7237], ["O", 0.2393, 0.9789, 0.792], ["O", 0.1692, 0.3389, 0.6698], ["O", 0.4814, 0.985, 0.669], ["O", 0.3513, 0.7833, 0.9107], ["O", 0.9092, 0.8016, 0.728], ["O", 0.5906, 0.5636, 0.7191], ["Sc", 0.1666, 0.16, 0.6947], ["O", 0.9239, 0.6034, 0.7828], ["O", 0.6898, 0.8533, 0.7747], ["Sc", 0.1357, 0.1213, 0.9338], ["O", 0.8242, 0.6939, 0.9612], ["O", 0.009, 0.4912, 0.6678], ["Sc", 0.7981, 0.1052, 0.8905], ["O", 0.535, 0.5603, 0.837], ["O", 0.5064, 0.5016, 0.6659], ["O", 0.6594, 0.8434, 0.9619], ["O", 0.5101, 0.0053, 0.9624], ["O", 0.5738, 0.3428, 0.9072], ["O", 0.8857, 0.6534, 0.842], ["Ti", 0.6967, 0.0067, 0.6971], ["O", 0.5962, 0.058, 0.9086], ["Ti", 0.9127, 0.5164, 0.823], ["Ti", 0.4305, 0.0448, 0.8054], ["O", 0.2555, 0.0984, 0.9007], ["O", 0.2063, 0.7112, 0.7095], ["Ti", 0.6217, 0.2034, 0.7524], ["O", 0.1721, 0.8382, 0.6663], ["O", 0.3917, 0.85, 0.8036], ["O", 0.8728, 0.6868, 0.6686], ["O", 0.7718, 0.3429, 0.8301], ["O", 0.4388, 0.6432, 0.7865], ["O", 0.9601, 0.9198, 0.9091], ["Sc", 0.9481, 0.7579, 0.8824], ["O", 0.0979, 0.1035, 0.7405], ["O", 0.8306, 0.3062, 0.9091], ["Ti", 0.5182, 0.8806, 0.9335], ["O", 0.3022, 0.1608, 0.9617], ["O", 0.7447, 0.8166, 0.839], ["Ti", 0.2562, 0.6498, 0.8072], ["O", 0.3531, 0.2003, 0.6682], ["Ti", 0.3355, 0.9021, 0.702], ["Sc", 0.2841, 0.0946, 0.7524], ["Ti", 0.0045, 0.3344, 0.9349], ["Sc", 0.5111, 0.6708, 0.6938], ["Ti", 0.6305, 0.6986, 0.8026], ["O", 0.9308, 0.1137, 0.7878], ["O", 0.1972, 0.6419, 0.7672], ["Sc", 0.8325, 0.3606, 0.699], ["O", 0.0226, 0.5096, 0.9619], ["O", 0.0204, 0.0124, 0.6677], ["Sc", 0.8288, 0.2181, 0.8051], ["O", 0.6843, 0.1553, 0.7157], ["O", 0.6315, 0.5614, 0.779], ["O", 0.1312, 0.6808, 0.8299], ["O", 0.2539, 0.5153, 0.838], ["O", 0.7344, 0.6617, 0.9037], ["O", 0.6682, 0.3307, 0.9628], ["O", 0.6556, 0.3722, 0.7256], ["Ti", 0.6526, 0.2413, 0.9263], ["O", 0.4793, 0.7642, 0.8604], ["O", 0.0688, 0.7004, 0.9038], ["Ti", 0.3472, 0.4165, 0.8261], ["Ti", 0.8155, 0.8342, 0.9365], ["O", 0.81, 0.3232, 0.7635], ["Sc", 0.4246, 0.4754, 0.7547], ["Ti", 0.6087, 0.7233, 0.8715], ["O", 0.524, 0.8467, 0.717], ["Ti", 0.5263, 0.3769, 0.6964], ["O", 0.2583, 0.254, 0.8489], ["O", 0.6654, 0.3489, 0.668], ["O", 0.329, 0.5353, 0.7203], ["O", 0.3378, 0.6497, 0.6661], ["O", 0.1962, 0.9578, 0.7137], ["O", 0.6654, 0.8444, 0.6672], ["Sc", 0.5119, 0.8603, 0.7647], ["O", 0.4803, 0.2094, 0.7779], ["O", 0.0004, 0.1927, 0.9101], ["O", 0.8422, 0.194, 0.9619], ["O", 0.9337, 0.8763, 0.7899], ["Sc", 0.0567, 0.8122, 0.81], ["O", 0.308, 0.3446, 0.7879], ["O", 0.0714, 0.942, 0.8482], ["Ti", 0.0084, 0.4999, 0.7603], ["O", 0.685, 0.8771, 0.9056], ["O", 0.4162, 0.0858, 0.8442], ["O", 0.3471, 0.7, 0.962]]}, "structure_after_r2scan": {"lattice_angstrom": [[9.228, 5.328, 0.0], [-9.228, 5.328, 0.0], [0.0, 0.0, 43.501]], "sites_fractional": [["Si", 0.0022, 0.497, 0.63], ["Si", 0.1687, 0.8332, 0.6293], ["Si", 0.0039, 0.0004, 0.6306], ["Si", 0.1673, 0.3325, 0.6313], ["Si", 0.3346, 0.6629, 0.629], ["Si", 0.3376, 0.1704, 0.6304], ["Si", 0.5018, 0.4979, 0.6283], ["Si", 0.6684, 0.8334, 0.6295], ["Si", 0.4965, 0.9957, 0.6313], ["Si", 0.6667, 0.3337, 0.6297], ["Si", 0.843, 0.6691, 0.6316], ["Si", 0.8324, 0.1647, 0.6305], ["C", 0.1681, 0.6649, 0.6156], ["C", 0.335, 0.0016, 0.6162], ["C", 0.1696, 0.1682, 0.6162], ["C", 0.3339, 0.4969, 0.6152], ["C", 0.5005, 0.8321, 0.6156], ["C", 0.5024, 0.3331, 0.6147], ["C", 0.6716, 0.6669, 0.6167], ["C", 0.8354, 0.9998, 0.6162], ["C", 0.6649, 0.1645, 0.6166], ["C", 0.8358, 0.4995, 0.6164], ["C", 0.0029, 0.8343, 0.6154], ["C", 0.0005, 0.3304, 0.616], ["Si", 0.1666, 0.666, 0.5721], ["Si", 0.3337, 0.0006, 0.5724], ["Si", 0.1672, 0.1671, 0.5725], ["Si", 0.3328, 0.4988, 0.5719], ["Si", 0.4999, 0.8333, 0.5722], ["Si", 0.5001, 0.3329, 0.5717], ["Si", 0.6682, 0.6669, 0.5725], ["Si", 0.8338, 0.0001, 0.5725], ["Si", 0.6659, 0.1659, 0.5726], ["Si", 0.8338, 0.5, 0.5725], ["Si", 0.0002, 0.8334, 0.5722], ["Si", 0.0001, 0.3324, 0.5724], ["C", 0.1667, 0.5, 0.5577], ["C", 0.3333, 0.8333, 0.5577], ["C", 0.1667, 1.0, 0.5577], ["C", 0.3333, 0.3333, 0.5577], ["C", 0.5, 0.6667, 0.5577], ["C", 0.5, 0.1667, 0.5577], ["C", 0.6667, 0.5, 0.5577], ["C", 0.8333, 0.8333, 0.5577], ["C", 0.6667, 1.0, 0.5577], ["C", 0.8333, 0.3333, 0.5577], ["C", 0.0, 0.6667, 0.5577], ["C", 0.0, 0.1667, 0.5577], ["Si", 0.1667, 0.5, 0.5142], ["Si", 0.3333, 0.8333, 0.5142], ["Si", 0.1667, 1.0, 0.5142], ["Si", 0.3333, 0.3333, 0.5142], ["Si", 0.5, 0.6667, 0.5142], ["Si", 0.5, 0.1667, 0.5142], ["Si", 0.6667, 0.5, 0.5142], ["Si", 0.8333, 0.8333, 0.5142], ["Si", 0.6667, 1.0, 0.5142], ["Si", 0.8333, 0.3333, 0.5142], ["Si", 0.0, 0.6667, 0.5142], ["Si", 0.0, 0.1667, 0.5142], ["C", 0.1667, 0.6667, 0.4997], ["C", 0.3333, 0.0, 0.4997], ["C", 0.1667, 0.1667, 0.4997], ["C", 0.3333, 0.5, 0.4997], ["C", 0.5, 0.8333, 0.4997], ["C", 0.5, 0.3333, 0.4997], ["C", 0.6667, 0.6667, 0.4997], ["C", 0.8333, 0.0, 0.4997], ["C", 0.6667, 0.1667, 0.4997], ["C", 0.8333, 0.5, 0.4997], ["C", 0.0, 0.8333, 0.4997], ["C", 0.0, 0.3333, 0.4997], ["Si", 0.1667, 0.6667, 0.4563], ["Si", 0.3333, 0.0, 0.4563], ["Si", 0.1667, 0.1667, 0.4563], ["Si", 0.3333, 0.5, 0.4563], ["Si", 0.5, 0.8333, 0.4563], ["Si", 0.5, 0.3333, 0.4563], ["Si", 0.6667, 0.6667, 0.4563], ["Si", 0.8333, 0.0, 0.4563], ["Si", 0.6667, 0.1667, 0.4563], ["Si", 0.8333, 0.5, 0.4563], ["Si", 0.0, 0.8333, 0.4563], ["Si", 0.0, 0.3333, 0.4563], ["C", 1.0, 0.5, 0.442], ["C", 0.1667, 0.8333, 0.442], ["C", 0.0, 0.0, 0.442], ["C", 0.1667, 0.3333, 0.442], ["C", 0.3333, 0.6667, 0.442], ["C", 0.3333, 0.1667, 0.442], ["C", 0.5, 0.5, 0.442], ["C", 0.6667, 0.8333, 0.442], ["C", 0.5, 1.0, 0.442], ["C", 0.6667, 0.3333, 0.442], ["C", 0.8333, 0.6667, 0.442], ["C", 0.8333, 0.1667, 0.442], ["Si", 1.0, 0.5, 0.3984], ["Si", 0.1667, 0.8333, 0.3984], ["Si", 0.0, 0.0, 0.3984], ["Si", 0.1667, 0.3333, 0.3984], ["Si", 0.3333, 0.6667, 0.3984], ["Si", 0.3333, 0.1667, 0.3984], ["Si", 0.5, 0.5, 0.3984], ["Si", 0.6667, 0.8333, 0.3984], ["Si", 0.5, 1.0, 0.3984], ["Si", 0.6667, 0.3333, 0.3984], ["Si", 0.8333, 0.6667, 0.3984], ["Si", 0.8333, 0.1667, 0.3984], ["C", 0.1667, 0.6667, 0.384], ["C", 0.3333, 0.0, 0.384], ["C", 0.1667, 0.1667, 0.384], ["C", 0.3333, 0.5, 0.384], ["C", 0.5, 0.8333, 0.384], ["C", 0.5, 0.3333, 0.384], ["C", 0.6667, 0.6667, 0.384], ["C", 0.8333, 0.0, 0.384], ["C", 0.6667, 0.1667, 0.384], ["C", 0.8333, 0.5, 0.384], ["C", 0.0, 0.8333, 0.384], ["C", 0.0, 0.3333, 0.384], ["H", 0.1667, 0.6667, 0.3594], ["H", 0.3333, 0.0, 0.3594], ["H", 0.1667, 0.1667, 0.3594], ["H", 0.3333, 0.5, 0.3594], ["H", 0.5, 0.8333, 0.3594], ["H", 0.5, 0.3333, 0.3594], ["H", 0.6667, 0.6667, 0.3594], ["H", 0.8333, 0.0, 0.3594], ["H", 0.6667, 0.1667, 0.3594], ["H", 0.8333, 0.5, 0.3594], ["H", 0.0, 0.8333, 0.3594], ["H", 0.0, 0.3333, 0.3594], ["Si", 0.0022, 0.5012, 0.0001], ["Si", 0.1648, 0.83, 0.9996], ["Si", 0.9928, 0.9966, 0.0014], ["Si", 0.1604, 0.3281, 0.9991], ["Si", 0.3345, 0.6709, 0.9996], ["Si", 0.3249, 0.1637, 0.9982], ["Si", 0.4995, 0.4981, 0.9984], ["Si", 0.6623, 0.8343, 0.0009], ["Si", 0.4995, 0.0013, 0.0003], ["Si", 0.6647, 0.3318, 0.0003], ["Si", 0.8309, 0.6694, 0.9996], ["Si", 0.8322, 0.1704, 0.9999], ["C", 0.1668, 0.6664, 0.0149], ["C", 0.3311, 0.9996, 0.0132], ["C", 0.1612, 0.1642, 0.0146], ["C", 0.3315, 0.4987, 0.0119], ["C", 0.4987, 0.8349, 0.0151], ["C", 0.4961, 0.331, 0.0133], ["C", 0.6632, 0.6664, 0.014], ["C", 0.829, 0.0008, 0.0146], ["C", 0.6651, 0.1668, 0.0148], ["C", 0.833, 0.5019, 0.013], ["C", 0.9989, 0.8325, 0.0143], ["C", 0.9991, 0.3343, 0.0148], ["Si", 0.1668, 0.6665, 0.0579], ["Si", 0.3329, 0.9999, 0.0572], ["Si", 0.1656, 0.1662, 0.0577], ["Si", 0.3328, 0.4994, 0.0569], ["Si", 0.4997, 0.8336, 0.0581], ["Si", 0.4988, 0.3326, 0.0572], ["Si", 0.6657, 0.6662, 0.0576], ["Si", 0.8324, 0.0004, 0.058], ["Si", 0.6663, 0.1664, 0.0579], ["Si", 0.8335, 0.5005, 0.0573], ["Si", 0.0, 0.8329, 0.0578], ["Si", 0.0, 0.3334, 0.0578], ["C", 0.1667, 0.5, 0.0722], ["C", 0.3333, 0.8333, 0.0722], ["C", 0.1667, 1.0, 0.0722], ["C", 0.3333, 0.3333, 0.0722], ["C", 0.5, 0.6667, 0.0722], ["C", 0.5, 0.1667, 0.0722], ["C", 0.6667, 0.5, 0.0722], ["C", 0.8333, 0.8333, 0.0722], ["C", 0.6667, 1.0, 0.0722], ["C", 0.8333, 0.3333, 0.0722], ["C", 0.0, 0.6667, 0.0722], ["C", 0.0, 0.1667, 0.0722], ["Si", 0.1667, 0.5, 0.1158], ["Si", 0.3333, 0.8333, 0.1158], ["Si", 0.1667, 1.0, 0.1158], ["Si", 0.3333, 0.3333, 0.1158], ["Si", 0.5, 0.6667, 0.1158], ["Si", 0.5, 0.1667, 0.1158], ["Si", 0.6667, 0.5, 0.1158], ["Si", 0.8333, 0.8333, 0.1158], ["Si", 0.6667, 1.0, 0.1158], ["Si", 0.8333, 0.3333, 0.1158], ["Si", 0.0, 0.6667, 0.1158], ["Si", 0.0, 0.1667, 0.1158], ["C", 0.1667, 0.6667, 0.1303], ["C", 0.3333, 0.0, 0.1303], ["C", 0.1667, 0.1667, 0.1303], ["C", 0.3333, 0.5, 0.1303], ["C", 0.5, 0.8333, 0.1303], ["C", 0.5, 0.3333, 0.1303], ["C", 0.6667, 0.6667, 0.1303], ["C", 0.8333, 0.0, 0.1303], ["C", 0.6667, 0.1667, 0.1303], ["C", 0.8333, 0.5, 0.1303], ["C", 0.0, 0.8333, 0.1303], ["C", 0.0, 0.3333, 0.1303], ["Si", 0.1667, 0.6667, 0.1737], ["Si", 0.3333, 0.0, 0.1737], ["Si", 0.1667, 0.1667, 0.1737], ["Si", 0.3333, 0.5, 0.1737], ["Si", 0.5, 0.8333, 0.1737], ["Si", 0.5, 0.3333, 0.1737], ["Si", 0.6667, 0.6667, 0.1737], ["Si", 0.8333, 0.0, 0.1737], ["Si", 0.6667, 0.1667, 0.1737], ["Si", 0.8333, 0.5, 0.1737], ["Si", 0.0, 0.8333, 0.1737], ["Si", 0.0, 0.3333, 0.1737], ["C", 1.0, 0.5, 0.188], ["C", 0.1667, 0.8333, 0.188], ["C", 0.0, 0.0, 0.188], ["C", 0.1667, 0.3333, 0.188], ["C", 0.3333, 0.6667, 0.188], ["C", 0.3333, 0.1667, 0.188], ["C", 0.5, 0.5, 0.188], ["C", 0.6667, 0.8333, 0.188], ["C", 0.5, 1.0, 0.188], ["C", 0.6667, 0.3333, 0.188], ["C", 0.8333, 0.6667, 0.188], ["C", 0.8333, 0.1667, 0.188], ["Si", 1.0, 0.5, 0.2315], ["Si", 0.1667, 0.8333, 0.2315], ["Si", 0.0, 0.0, 0.2315], ["Si", 0.1667, 0.3333, 0.2315], ["Si", 0.3333, 0.6667, 0.2315], ["Si", 0.3333, 0.1667, 0.2315], ["Si", 0.5, 0.5, 0.2315], ["Si", 0.6667, 0.8333, 0.2315], ["Si", 0.5, 1.0, 0.2315], ["Si", 0.6667, 0.3333, 0.2315], ["Si", 0.8333, 0.6667, 0.2315], ["Si", 0.8333, 0.1667, 0.2315], ["C", 0.1667, 0.6667, 0.246], ["C", 0.3333, 0.0, 0.246], ["C", 0.1667, 0.1667, 0.246], ["C", 0.3333, 0.5, 0.246], ["C", 0.5, 0.8333, 0.246], ["C", 0.5, 0.3333, 0.246], ["C", 0.6667, 0.6667, 0.246], ["C", 0.8333, 0.0, 0.246], ["C", 0.6667, 0.1667, 0.246], ["C", 0.8333, 0.5, 0.246], ["C", 0.0, 0.8333, 0.246], ["C", 0.0, 0.3333, 0.246], ["H", 0.1667, 0.6667, 0.2706], ["H", 0.3333, 0.0, 0.2706], ["H", 0.1667, 0.1667, 0.2706], ["H", 0.3333, 0.5, 0.2706], ["H", 0.5, 0.8333, 0.2706], ["H", 0.5, 0.3333, 0.2706], ["H", 0.6667, 0.6667, 0.2706], ["H", 0.8333, 0.0, 0.2706], ["H", 0.6667, 0.1667, 0.2706], ["H", 0.8333, 0.5, 0.2706], ["H", 0.0, 0.8333, 0.2706], ["H", 0.0, 0.3333, 0.2706], ["O", 0.8105, 0.9809, 0.7229], ["Ti", 0.9138, 0.9647, 0.7563], ["Ti", 0.5597, 0.4798, 0.921], ["Ti", 0.2521, 0.0652, 0.8622], ["Sc", 0.9145, 0.9751, 0.8264], ["Sc", 0.2935, 0.5865, 0.8826], ["O", 0.9682, 0.9802, 0.9635], ["Sc", 0.7692, 0.58, 0.7452], ["O", 0.1587, 0.8084, 0.9621], ["O", 0.9188, 0.5521, 0.7218], ["O", 0.6115, 0.0519, 0.7853], ["Ti", 0.1748, 0.5095, 0.6967], ["Ti", 0.1623, 0.6732, 0.9356], ["O", 0.4474, 0.5345, 0.8972], ["O", 0.4236, 0.0055, 0.7369], ["O", 0.8187, 0.1609, 0.6684], ["O", 0.1376, 0.488, 0.9134], ["O", 0.0163, 0.4087, 0.7998], ["O", 0.3638, 0.2734, 0.7236], ["O", 0.137, 0.3041, 0.9613], ["Ti", 0.0129, 0.743, 0.7009], ["O", 0.5125, 0.4982, 0.9602], ["O", 0.8383, 0.0937, 0.846], ["O", 0.023, 0.387, 0.7228], ["O", 0.2329, 0.9555, 0.7913], ["O", 0.1674, 0.3359, 0.67], ["O", 0.4828, 0.9787, 0.6694], ["O", 0.3474, 0.7679, 0.9102], ["O", 0.9076, 0.7831, 0.7291], ["O", 0.5843, 0.5484, 0.7198], ["Sc", 0.1629, 0.1525, 0.6948], ["O", 0.9176, 0.5815, 0.783], ["O", 0.6855, 0.8273, 0.7768], ["Sc", 0.1302, 0.1068, 0.9332], ["O", 0.8237, 0.688, 0.9619], ["O", 0.0056, 0.4849, 0.6679], ["Sc", 0.7943, 0.0918, 0.8905], ["O", 0.525, 0.5311, 0.8375], ["O", 0.5026, 0.4934, 0.6663], ["O", 0.6582, 0.8388, 0.9622], ["O", 0.5123, 0.0049, 0.9621], ["O", 0.5616, 0.3186, 0.9085], ["O", 0.8842, 0.631, 0.8421], ["Ti", 0.6924, 0.9939, 0.6969], ["O", 0.5934, 0.0412, 0.909], ["Ti", 0.9102, 0.4942, 0.8232], ["Ti", 0.4221, 0.0188, 0.8052], ["O", 0.2438, 0.0637, 0.9013], ["O", 0.1962, 0.6971, 0.7099], ["Ti", 0.6129, 0.1859, 0.7525], ["O", 0.1735, 0.8331, 0.6666], ["O", 0.3822, 0.8236, 0.8018], ["O", 0.8734, 0.6781, 0.6691], ["O", 0.7748, 0.3206, 0.8324], ["O", 0.4316, 0.6191, 0.7868], ["O", 0.9509, 0.9046, 0.9089], ["Sc", 0.9375, 0.7401, 0.8824], ["O", 0.092, 0.0879, 0.7402], ["O", 0.8225, 0.2898, 0.9099], ["Ti", 0.5131, 0.8683, 0.9339], ["O", 0.2983, 0.1571, 0.9615], ["O", 0.7399, 0.787, 0.8402], ["Ti", 0.2463, 0.6201, 0.8062], ["O", 0.3509, 0.1942, 0.6685], ["Ti", 0.3291, 0.8875, 0.7012], ["Sc", 0.2784, 0.0784, 0.7526], ["Ti", 0.9989, 0.3239, 0.9353], ["Sc", 0.5061, 0.659, 0.6941], ["Ti", 0.6193, 0.6676, 0.8038], ["O", 0.9223, 0.0894, 0.7876], ["O", 0.1865, 0.6151, 0.7666], ["Sc", 0.826, 0.3443, 0.6977], ["O", 0.0229, 0.5041, 0.9621], ["O", 0.0171, 0.0094, 0.6678], ["Sc", 0.8236, 0.1955, 0.8053], ["O", 0.6875, 0.143, 0.7169], ["O", 0.6233, 0.5351, 0.7795], ["O", 0.1279, 0.6573, 0.8298], ["O", 0.2468, 0.4894, 0.8381], ["O", 0.7262, 0.641, 0.9047], ["O", 0.6689, 0.3279, 0.9629], ["O", 0.6446, 0.3525, 0.726], ["Ti", 0.6453, 0.222, 0.9282], ["O", 0.4729, 0.7415, 0.8594], ["O", 0.0623, 0.6908, 0.9044], ["Ti", 0.3387, 0.3887, 0.8267], ["Ti", 0.8113, 0.8228, 0.9376], ["O", 0.8016, 0.3045, 0.765], ["Sc", 0.4165, 0.4553, 0.7545], ["Ti", 0.6028, 0.7053, 0.8728], ["O", 0.5177, 0.834, 0.7176], ["Ti", 0.5195, 0.3625, 0.6958], ["O", 0.2571, 0.2312, 0.8511], ["O", 0.6619, 0.341, 0.668], ["O", 0.3227, 0.5224, 0.7205], ["O", 0.3354, 0.6456, 0.6667], ["O", 0.1878, 0.9385, 0.7146], ["O", 0.6605, 0.8344, 0.6675], ["Sc", 0.5145, 0.8402, 0.7654], ["O", 0.4727, 0.1869, 0.7792], ["O", 0.9943, 0.1789, 0.9108], ["O", 0.8388, 0.1896, 0.9626], ["O", 0.9332, 0.8572, 0.7897], ["Sc", 0.0513, 0.7881, 0.8097], ["O", 0.3039, 0.3206, 0.7882], ["O", 0.0642, 0.9193, 0.8481], ["Ti", 0.9976, 0.4753, 0.7598], ["O", 0.6752, 0.857, 0.9057], ["O", 0.4061, 0.0537, 0.8444], ["O", 0.3479, 0.6992, 0.9623]]}, "definitions": "The barrier for holes is the channel's valence edge less the insulator's, and that for electrons is the insulator's conduction edge less the channel's. By our own rule, the glass's valence edge passes over one filled level for every 20 anions, which in oxides usually puts it 0.2 to 0.7 eV under the highest, and with nitrogen can put it further. Its conduction edge passes over up to as many empty levels that are spread over fewer than ten atoms.", "run_times": ["r²SCAN and HSE06 on the channel's crystal (8 atoms): 8 s on 16 vCPUs (Intel Xeon).", "melt, quench and vibrations of the glass with PET-MAD, 6 runs (112 atoms): 1,436 to 2,249 s each on 4 vCPUs (AMD EPYC, Intel Xeon).", "r²SCAN relaxation of the glass in the DFT code, 6 runs (112 atoms): 162 to 376 s each on 16 vCPUs (AMD EPYC, Intel Xeon).", "levels of the glass in the DFT code, once with HSE06 and twice with dielectric-dependent PBE0, 6 runs (112 atoms): 349 to 673 s each on 16 vCPUs (AMD EPYC, Intel Xeon).", "melt and quench of the insulator on the channel with PET-MAD, 10 runs (278 atoms): 983 to 1,704 s each on 16 vCPUs (AMD EPYC, Intel Xeon).", "r²SCAN relaxation of the stack in the DFT code, 10 runs (374 atoms): 190 to 573 s each on 16 vCPUs (AMD EPYC, Intel Xeon)."]}